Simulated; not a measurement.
{"formula": "Sr2ThS4", "space_group": "Pbam", "property": "orbital make-up of the electronic states", "method": {"name": "r²SCAN+rVV10, with Löwdin's projections of the states", "program": "our DFT code", "known_error": "In our tests on 61 crystals, our DFT code and VASP agreed within 0.05 eV on a centre and 1 point on a share nine times in ten, but another choice of orbitals often changes a share by 10 to 60% of itself, and typically moves a centre by 0.1 eV, or by 0.3 for an early metal's d and 0.7 for a metal's p."}, "notes": ["Our DFT code projects the states on free atoms' orbitals, made orthogonal by Löwdin's method, and our own script averages over energy, so counts and shares are approximate.", "A shell's centre is the mean energy of the middle 80% of its filled states, over all its element's atoms, and its marks are the means around their 10% and 90% points. Its count includes its share of the bonds, so a formally empty shell has one too.", "Energies are from the valence-band top, and states are counted down to −12 eV, or −17 for Th 6d and S 3p. A shell may have gaps between its marks, so its centre is a mean and needn't be a level. Weight in a distant band can pull a mark far out, and the centre too.", "The shares of the highest filled and the lowest empty state are means over any states that are degenerate with them. Those within 0.3 eV can differ, since a flatter band nearby can outweigh that state.", "In reality the 5f states of Th are much changed by spin–orbit coupling and by correlation, which are left out, so their figures are only a rough guide.", "The rest of the states lies in shells that aren't named, such as most elements' outer s, or in no orbital, as between the atoms. Most metals' empty p shells aren't projected on, so their neighbours' counts and shares take in part of that weight.", "The empty d shell of Sr is projected on for the shares, and not for the counts.", "The d shells of Sr and Th are wide enough to take in part of the neighbours' states, so their weight in the filled states can be too high.", "The f shell of Th is empty in the free atom, so its count is mixed in from other states, and its weight in the filled states depends much on the projection.", "r²SCAN puts the empty f levels of Th too low, so their share of the lowest empty states can be too high.", "These states are calculated without spin–orbit coupling, which would split Th 5f and Th 6d.", "The remaining notes are on the crystal's structure and ground state.", "The gap in r²SCAN+rVV10 is typically 20 to 30% too narrow, by our tests."], "structure": {"cell": {"a": 7.37, "b": 12.213, "c": 4.275}, "sites": [["Sr", "4g", 0.0821, 0.3162, 0], ["Th", "2b", 0, 0, 0.5], ["S", "4g", 0.2378, 0.046, 0], ["S", "4h", 0.1383, 0.7918, 0.5]], "relaxed_in": "r²SCAN+rVV10", "starting_structure": "a calculated one from the Alexandria database"}, "values": {"filled_shells": {"Th 6d": {"electrons_per_atom": 2.2, "centre_eV": null, "lower_mark_eV": null, "upper_mark_eV": -1.1}, "Th 5f": {"electrons_per_atom": 0.7, "centre_eV": -0.9, "lower_mark_eV": -4.2, "upper_mark_eV": -0.2}, "S 3p": {"electrons_per_atom": 5.1, "centre_eV": -1.39, "lower_mark_eV": -2.5, "upper_mark_eV": -0.4}}, "shares_within_0.3_eV_of_the_valence_band_top_percent": {"S 3p": 85, "Th 5f": 7, "Sr 4d": 3, "Th 6d": 1, "the rest": 4}, "shares_within_0.3_eV_of_the_conduction_band_bottom_percent": {"Th 6d": 48, "Sr 4d": 27, "S 3p": 7, "Th 5f": 6, "the rest": 11}, "shares_of_the_highest_filled_state_percent": {"S 3p": 86, "Th 5f": 10, "the rest": 4}, "shares_of_the_lowest_empty_state_percent": {"Th 6d": 47, "Sr 4d": 35, "S 3p": 6, "the rest": 11}}, "ground_state": {"method": "r²SCAN+rVV10", "program": "our DFT code", "energy_above_hull_meV_per_atom": 37, "magnetic_order": "none"}, "notes_on_the_results": {"notes": ["Part of Th 6d lies far down, among the s bands, which pull its lower mark down to −11.2 eV, and can pull its centre too, which comes out at −3.33 eV, so neither is given as a value."]}, "run_times": {"this_property": ["Our DFT code, r²SCAN+rVV10 single point with density of states, 2 runs (14 atoms, 72 k-points, 520-point k-mesh for the density of states): 49 to 58 s each on 16 vCPUs (Intel Xeon).", "Of these, the runs added for the analysis of the shells (methods run: r²SCAN+rVV10) used 15 vCPU-minutes.", "Of these, the runs added for the analysis of the band edges (methods run: r²SCAN+rVV10) used 13 vCPU-minutes.", "A calculation may also rest on runs that weren't added for it."]}}